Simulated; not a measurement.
{"formula": "Sn2P2O7", "space_group": "C2/c", "property": "relaxed structure and formation energy", "method": {"name": "r²SCAN+rVV10", "program": "dft", "known_error": "On layered crystals in our tests, it missed measured formation enthalpies by 0.08 eV per atom and volumes by 1.9% on average. Its competing phases and elements may have used any of our builds. Put on one zero, their energies agreed within 0.13 meV per atom in nine of ten, but about one magnetic run in fifty ended in another state."}, "notes": ["The values with spin–orbit coupling rest on a further run, with no atom moved. All the others leave it out.", "The hull is built from a list of measured and predicted phases of these elements, in the same method. Most of those were relaxed by a learned potential and then loosely by DFT, which in a few left the potential's cell as it was.", "A label such as O1 counts that element's sites, in the structure's order.", "The formation energy is relative to grey Sn, black P (measured enthalpies usually start from red P or else from white P, which lies higher) and O₂ molecules.", "The gap in r²SCAN+rVV10 is typically 20 to 30% too narrow, by our tests."], "values": {"formation_energy_eV_per_atom": -2.058, "energy_above_hull_meV_per_atom": 41, "cohesive_energy_eV_per_atom": 5.15, "band_gap_eV": 2.81, "gap_is_direct": false, "least_direct_gap_eV": 2.84, "density_g_per_cm3": 4.19, "volume_Å3_per_atom": 14.82, "magnetic_order": "none", "formation_energy_with_spin_orbit_eV_per_atom": -2.053, "band_gap_with_spin_orbit_eV": 2.79, "least_direct_gap_with_spin_orbit_eV": 2.79, "dimensions_of_bonding": 2, "is_polar": false, "nearest_neighbours_Å": {"P–O": 1.51, "Sn–O": 2.09}, "neighbours": {"Sn": "4 O (3 at 2.09 to 2.13 and 1 at 2.93 Å) [SnO₃ trigonal pyramid; 1 more O at 3.50 Å]", "P": "4 O (2 at 1.51, 1 at 1.53 and 1 at 1.62 Å)", "O1": "2 P at 1.62 Å (124° apart)", "O2": "1 P at 1.51 Å and 1 Sn at 2.09 Å (P–O–Sn 168°)", "O3": "1 P at 1.51 Å and 1 Sn at 2.12 Å (P–O–Sn 135°)", "O4": "1 P at 1.53 Å and 2 Sn at 2.13 and 2.93 Å"}, "shortest_distances_of_other_pairs_Å": {"Sn–Sn": 3.38}, "lowest_mixture_of_other_formulas": [{"formula": "SnPO4", "space_group": "P2_1/c", "share_of_atoms": 0.818, "formation_energy_eV_per_atom": -2.184, "structure_is_by_analogy": true}, {"formula": "Sn3(PO4)2", "space_group": "P2_1/c", "share_of_atoms": 0.148, "formation_energy_eV_per_atom": -2.028, "structure_is_from": "the Materials Project"}, {"formula": "SnP2", "space_group": "Pa-3", "share_of_atoms": 0.034, "formation_energy_eV_per_atom": -0.064, "structure_is_by_analogy": true}], "energy_above_that_mixture_meV_per_atom": 31}, "measured": ["Measured on Sn2P2O7 (amorphous): density 4.009 g/cm³ (289.6 K, amorphous powder).", "Measured on Sn2P2O7 (phase not stated): density 4.009 g/cm³ (amorphous powder).", "Measured on Sn2P2O7 (P-1): volume 15.01 Å³/atom (93 K, diffraction).", "Measured on Sn2P2O7 (P-1): volume 15.19 Å³/atom (293 K, diffraction)."], "structure": {"cell": {"a": 6.868, "b": 8.157, "c": 11.715, "beta": 96.61}, "sites": [["Sn", "8f", 0.0372, 0.1916, 0.0529], ["P", "8f", 0.1877, 0.443, 0.7089], ["O", "4e", 0, 0.6503, 0.25], ["O", "8f", 0.1143, 0.3957, 0.1568], ["O", "8f", 0.1675, 0.0354, 0.1846], ["O", "8f", 0.238, 0.17, 0.3809]], "relaxed_in": "r²SCAN+rVV10", "before_relaxation": {"source": "a calculated one from the Alexandria database", "space_group": "C2/c", "cell": {"a": 7.069, "b": 8.74, "c": 11.505, "beta": 96.95}, "sites": [["Sn", "8f", 0.0293, 0.1976, 0.0515], ["P", "8f", 0.1901, 0.4555, 0.7115], ["O", "4e", 0, 0.6265, 0.25], ["O", "8f", 0.1323, 0.3873, 0.1617], ["O", "8f", 0.1674, 0.0349, 0.1775], ["O", "8f", 0.2441, 0.1526, 0.3821]]}}, "notes_on_the_results": {"notes": ["DFT reaches this structure both by itself and after a learned potential has taken the relaxation's first steps. No distortion of lower symmetry was looked for, except any that an order of spins or orbitals brings, so the crystal may be unstable against one.", "Through its 4 O, Sn shares an edge with 1 Sn, and corners with 4 P. Through its 4 O, P shares corners with 4 Sn and 1 P (P–O–P 124°).", "The strongest bonds, judged by their lengths, form layers, and the shortest contact between those is Sn–O at 2.93 Å.", "The crystal lies 41 meV per atom above another structure of this formula, a measured one (COD 4000542) in space group P-1. That structure has a formation energy of −2.099 eV per atom and 14.8 Å³ per atom, and is listed with 44 atoms in its primitive cell. On its own mesh of k-points, that structure's gap is 3.7 eV in r²SCAN+rVV10.", "No moments survive from a start with parallel spins.", "The band gap is indirect, from Γ to a point near k = (0.67, 0.17, 0.33). The least direct gap lies at Γ. Here k is in the reciprocal axes of the conventional cell."]}, "run_times": {"relaxation_and_ground_state": ["The learned potential PET-MAD, first guess at the structure, which DFT may not use (22 atoms): 14 s on 4 vCPUs (AMD EPYC).", "r²SCAN+rVV10 single point, 2 runs (22 atoms, spin-polarised): 4 s (32 k-points) and 4 s (30 k-points) on 16 vCPUs (AMD EPYC).", "r²SCAN+rVV10 single point (22 atoms, 18 k-points): 19 s on 4 vCPUs (Intel Xeon).", "r²SCAN+rVV10 relaxation, 4 runs (22 atoms): from 12 s (147 k-points, 2 steps) to 18 s (32 k-points, 12 steps) on 16 vCPUs (Intel Xeon), summing to 63 s.", "r²SCAN+rVV10 single point with band energies, 2 runs (22 atoms, 30 k-points): 23 s (bands at 78 k-points) and 24 s (bands at 21 k-points) on 16 vCPUs (Intel Xeon).", "r²SCAN+rVV10+SOC single point with band energies (22 atoms, 18 k-points, bands at 11 k-points): 16 s on 16 vCPUs (Intel Xeon).", "Together these used 38 vCPU-minutes."]}}